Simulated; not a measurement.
{"material": "amorphous Si₅₄N₄₆ at 2.782 g/cm³", "nominal_atomic_percent": {"N": 46.0, "Si": 54.0}, "how_its_cells_were_made": "Learned potentials (NEPs) cooled 6 melts of about 100 atoms (starting temperature 3600 to 4400 K) at 6.8 to 31 K/ps, at the stated density. Of several coolings of each, the amorphous one of lowest energy was annealed by the learned potential PET-MAD. The amorphous ones were 6 from NEP89. VASP, in r²SCAN+rVV10 without spin, then relaxed each glass's atoms at 0 K. Springs hindered gas molecules from forming while it was hot. The density is an input. So fast a quench leaves far more dangling bonds than a real film has, and the composition may really crystallise or unmix.", "cells": 6, "density": {"method": "It's an input.", "g_per_cm3": 2.78}, "pressure": {"method": "The static pressure at that density, in r²SCAN+rVV10 by our DFT code.", "known_error": "It was within 1.5 GPa of VASP's in 19 films. It depends on the quench, and isn't a prediction of a deposited film's stress.", "gpa": -2.9}, "thermal_conductivity": {"method": "Calculated by the harmonic theory of Allen and Feldman, in r²SCAN+rVV10 without spin, by our plane-wave PAW DFT code. That relaxed each cell's atoms again at its volume, to 0.003 eV/Å, and found its force constants by perturbation theory, at 500 eV and the k-point (¼, ¼, ¼). They were interpolated to 4×4×4 wavevectors, with the long-ranged forces of the Born charges. Those forces are left out in cell 3, where the filled and empty levels at that k-point, which may be a defect's, lie within 0.5 eV, and the levels there are smeared by 0.05 eV. A mode's diffusivity sums its couplings to the others by the heat flux, and we gave that sum's delta function a Gaussian's standard deviation of 1.5 to 1.6 meV, which is four spacings of the lower half of the modes. The modes have Bose–Einstein statistics, and the structure is frozen at every temperature. Anharmonicity, the long free paths of sound waves, any electrons' heat and a film's interfaces are left out.", "known_error": "It failed its check, and can read far too low. For 17 films of silicon nitride, silicon and carbon at room temperature, it gave a median 0.7 of the measured value, and 0.4 to 1.0 for eight in ten. It told them apart no better than one constant does. Hydrogenated silicon came out at a third of the measured value, and a bulk diamond-like carbon at under a tenth. Three carbon films read 0.8 to 1.5 at room temperature, and 0.4 to 0.9 at 100 K.", "numerical_tests": "In tests on ten networks' cells, more k-points moved the value at 300 K by 1% or less, and the Born charges' forces by up to 3%. Twice the atoms raised silicon's by 11%. VASP's force constants, with our own sum, agreed within about 1% in one cell.", "cautions": ["Some of these results are doubtful; see the notes after them."], "at_300_k_w_per_m_k": 1.15, "its_standard_error_over_the_cells": 0.009, "by_cell_at_300_k_w_per_m_k": {"1": 1.17, "2": 1.13, "3": 1.18, "4": 1.16, "5": 1.14, "6": 1.12}, "thermal_diffusivity_at_300_k_mm2_per_s": 0.585, "by_temperature_w_per_m_k": {"100 K": 0.483, "150 K": 0.744, "200 K": 0.929, "250 K": 1.06, "300 K": 1.15, "400 K": 1.27, "500 K": 1.34, "600 K": 1.38}, "notes_on_the_results": {"cautions": ["In every cell, halving or doubling the Gaussian changes the value at 100 K by 18 to 22%."]}}, "minimum_thermal_conductivity": {"method": "Cahill and Pohl's formula, for comparison, with the speeds of sound from Voigt's averages of VASP's r²SCAN+rVV10 elastic constants. For those a learned potential proposed how the ions follow a strain.", "known_error": "For 17 films, the value at 300 K was a median 0.75 of the measured one, and 0.55 to 1.5 for eight in ten. It told them apart no better than one constant does.", "longitudinal_and_transverse_speeds_km_per_s": [9.49, 5.58], "at_300_k_w_per_m_k": 1.5, "at_high_temperature_w_per_m_k": 2.1}, "thermodynamics": {"method": "Our harmonic sums over the same r²SCAN+rVV10 modes of our DFT code, at constant volume.", "known_error": "They weren't checked against measurements. They leave out anharmonicity, expansion, the glass transition and the configurational entropy.", "heat_capacity_j_per_g_k": {"100 K": 0.187, "150 K": 0.347, "200 K": 0.49, "250 K": 0.61, "300 K": 0.707, "400 K": 0.846, "500 K": 0.934, "600 K": 0.991}, "vibrational_entropy_at_300_k_j_per_k_and_mole_of_atoms": 12.0, "zero_point_energy_mev_per_atom": 97.9}, "vibrations": {"method": "Our sums over the same harmonic r²SCAN+rVV10 modes and Allen–Feldman diffusivities of our DFT code, with the cells pooled. A participation ratio is 1 where all atoms share a mode's energy equally.", "known_error": "They weren't checked against measurements. In four cells of various glasses, VASP's wavenumbers agreed within about 5 cm⁻¹ (root mean square). So small a cell describes the lowest band poorly, and overstates a localised mode's participation ratio.", "columns": ["per cent of the modes", "their mean diffusivity in mm²/s", "per cent of the conductivity at 300 K", "their mean participation ratio at Γ", "per cent of the infrared intensity at Γ, by the Born charges of cells 1, 2, 4, 5 and 6"], "by_wavenumber_per_cm": {"0 to 100": [1.0, 3.432, 9.1, 0.03, 0.0], "100 to 200": [9.4, 0.952, 23.9, 0.38, 0.6], "200 to 300": [13.8, 0.731, 24.9, 0.49, 1.2], "300 to 400": [15.2, 0.602, 20.4, 0.5, 2.8], "400 to 500": [13.7, 0.41, 10.9, 0.44, 6.8], "500 to 600": [9.9, 0.329, 5.3, 0.37, 5.0], "600 to 700": [7.9, 0.202, 2.2, 0.28, 8.2], "700 to 800": [7.4, 0.111, 0.8, 0.15, 25.5], "800 to 900": [10.2, 0.172, 1.4, 0.19, 28.9], "900 to 1000": [7.4, 0.192, 0.9, 0.17, 15.1], "1000 to 1100": [3.2, 0.117, 0.2, 0.08, 4.9], "1100 to 1200": [0.8, 0.033, 0.0, 0.03, 1.0], "1200 to 1300": [0.1, 0.0, 0.0, 0.02, 0.0]}}, "dielectric_response": {"method": "Perturbation theory in r²SCAN+rVV10 by our DFT code, on a shifted 2×2×2 mesh, with the ions' part from the harmonic modes at Γ. One soft mode can dominate that part in a cell, so these are medians over cells 1, 2, 4, 5 and 6.", "known_error": "These weren't checked against measurements, and defect levels in a quenched cell's gap can inflate them. In 16 cells the electronic constant was a median 7% above that of a method in VASP, and the static one 11%.", "electronic_dielectric_constant": 6.97, "static_dielectric_constant": 11.4, "mean_born_charges_e": {"N": -2.85, "Si": 2.43}}, "run_times": ["r²SCAN+rVV10 relaxation, perturbation theory with a field and Allen–Feldman sums in our DFT code, 5 runs (100 atoms): 588 to 773 s each on 16 vCPUs (AMD EPYC).", "r²SCAN+rVV10 relaxation, perturbation theory and Allen–Feldman sums in our DFT code (100 atoms): 512 s on 16 vCPUs (AMD EPYC)."]}